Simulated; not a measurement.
{"formula": "CaLa2BiN", "space_group": "P4/mmm", "property": "Bader charges", "method": {"name": "r²SCAN+rVV10, with Bader's analysis of the density", "program": "our DFT code", "known_error": "In our tests on over 100 crystals, our DFT code's and VASP's mean charges of an element differed by 0.01 e in the median, and by about 0.3 e at most, in perchlorates, where our DFT code's match a calculation with all the electrons."}, "notes": ["A Bader charge is not an oxidation state: in a salt it's usually smaller, and in an alloy it also counts how the atoms share the space.", "Our own script averages the atoms' charges, and gives any maximum of the density on a bond between two like atoms of a non-metal or metalloid to those atoms.", "Electrons between the atoms, as in an electride, count as an atom's unless the density has a maximum there.", "The values leave out spin–orbit coupling."], "structure": {"cell": {"a": 5.078, "c": 4.945}, "sites": [["Ca", "1a", 0, 0, 0], ["La", "2e", 0, 0.5, 0.5], ["Bi", "1c", 0.5, 0.5, 0], ["N", "1b", 0, 0, 0.5]], "relaxed_in": "r²SCAN+rVV10", "starting_structure": "a calculated one from the Alexandria database"}, "values": {"mean_charges_e": {"Ca": 1.3, "La": 1.27, "Bi": -1.93, "N": -1.91}, "mean_basin_volumes_Å3": {"Ca": 14.8, "La": 24.6, "Bi": 47.0, "N": 16.4}}, "ground_state": {"method": "r²SCAN+rVV10", "program": "our DFT code", "energy_above_hull_meV_per_atom": 72, "magnetic_order": "none"}, "run_times": {"this_property": ["Our DFT code, r²SCAN+rVV10 single point with Bader charges (5 atoms, 686 k-points): 13 s on 4 vCPUs (AMD EPYC)."]}}